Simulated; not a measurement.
{"formula": "Ca2Ni12Si7", "space_group": "P-6", "property": "optical response and colour of a metal", "method": {"name": "r²SCAN", "program": "dft", "known_error": "In our tests on 21 metals, its reflectance near 633 nm missed the measured one by 4 percentage points in the median, but by 19 to 28 in copper, TiN and AuAl₂, and in an earlier test by 38 in VN."}, "notes": ["The spectrum is that of independent particles, without local fields or spin–orbit coupling. The free electrons' damping isn't calculated, but taken as 0.1 eV. The transitions between bands are smeared by 0.1 eV, and their lifetimes, which would smooth peaks and dips, are left out.", "A reflectance is a flat surface's at normal incidence, and the colour is that of its mirror reflection in daylight. They and ε are means over polarisations. The film is free-standing and has that mean ε, and the sunlight is AM1.5G. The sphere is far smaller than the wavelength, and a value for a range is a mean over photon energy.", "The lowest plasmon is taken as the first energy at which ε₁ rises through zero with an ε₂ under 2, or under 5 if that zero is sharp. The strongest peak of energy loss can lie far higher. Over 8 eV ε₁ often grazes zero, so the plasmon can be many eV wide, and another zero could have counted. Its energy hasn't been tested against measurement."], "structure": {"cell": {"a": 9.139, "c": 3.664}, "sites": [["Ca", "1a", 0, 0, 0], ["Ca", "1d", "1/3", "2/3", 0.5], ["Ni", "3j", 0.1125, 0.3865, 0], ["Ni", "3j", 0.3888, 0.2012, 0], ["Ni", "3k", 0.0384, 0.7557, 0.5], ["Ni", "3k", 0.5544, 0.1287, 0.5], ["Si", "1e", "2/3", "1/3", 0], ["Si", "3j", 0.0573, 0.6077, 0], ["Si", "3k", 0.2658, 0.0324, 0.5]], "relaxed_in": "r²SCAN", "starting_structure": "a calculated one from the Alexandria database"}, "values": {"unscreened_plasma_energy_of_free_electrons_eV": 2.53, "least_unscreened_plasma_energy_over_polarisations_eV": 2.02, "polarisation_of_plasmon_and_onset": "along c", "lowest_plasmon_eV": 17.76, "interband_onset_eV": null, "reflectance_percent": {"450 nm": 47, "550 nm": 51, "633 nm": 53, "650 nm": 55}, "permittivity_at_633_nm": {"ε1": -3.2, "ε2": 15}, "interband_ε2": {"0.5 eV": 97, "0.75 eV": 68, "1 eV": 41, "1.25 eV": 25, "1.5 eV": 24, "2 eV": 15, "3 eV": 9.9, "5 eV": 7.6}, "plasmonic_quality_−ε1/ε2_at_633_nm": 0.21, "colour_CIELAB": {"L*": 77, "a*": -1, "b*": 4, "C*": 4}, "sunlight_absorbed_by_an_opaque_piece_percent": 40, "daylight_through_a_10_nm_film_percent": 30, "width_of_hyperbolic_range_eV": 0.0, "absorption_of_a_small_sphere_in_water_um2_per_um3": {"400 to 700 nm": 21, "700 to 1350 nm": 5.5}, "mean_interband_ε2_from_800_to_2500_nm": 47}, "ground_state": {"method": "r²SCAN", "program": "dft", "energy_above_hull_meV_per_atom": 24, "magnetic_order": "none"}, "notes_on_the_results": {"notes": ["The free electrons' plasma energy is 2.53 eV (2.0 across c and 3.3 along c). The plasmon is given for light polarised along c, where the crystal conducts best. That polarisation's ε₁ first rises through zero at 3.37 eV, but with an ε₂ of 8.4 that is too damped to count as a plasmon. The lowest zero that is sharp, or has little loss, is the plasmon at 17.76 eV.", "For light polarised along c, the ε₂ of the transitions between bands is already over 1 at 0.3 eV, the lowest energy that is looked at, so no onset is given. A clear window, in which it stays under 1 just above the plasmon, is looked for only where the plasmon lies under 5 eV.", "At 633 nm, depending on the polarisation, it reflects 55% across c and 50% along c, a contrast of 5 points.", "The absorption of a small sphere of it in water has no strong, clear peak between 0.5 and 5 eV, but rises to 55 μm² per μm³ by 5 eV. The sphere's plasmon needs ε₁ near −3.5 and a small ε₂.", "From 6.90 eV to 7.54 eV, ε₁ is negative for one polarisation and positive for another, and that is the widest of several such stretches. But to count as hyperbolic it has to be larger in size than ε₂ in both, and no such range is 0.05 eV wide. Within that stretch it comes nearest at 7.36 eV, where ε is 0.35 + 5.7i across c and −0.21 + 5.0i along c."]}, "run_times": {"this_property": ["r²SCAN single point with independent-particle optics (21 atoms, 300 k-points, 289 bands, k·p interpolation between the k-points): 47 s on 16 vCPUs (AMD EPYC)."]}}